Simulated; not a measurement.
{"formula": "Ba2MnNbO6", "space_group": "C2/c", "property": "orbital make-up of the electronic states", "method": {"name": "r²SCAN+U (U = 1.7 eV on Mn), with Löwdin's projections of the states", "program": "our DFT code", "known_error": "In our tests on eleven compounds of Cr to Ni, VASP's U, which acts on other orbitals than our DFT code's, gave the d states 1 to 9 points more of the valence edge, in one made the lowest empty state another band's, and moved the d states' centre up by up to 0.4 eV and the anion's p down by up to 0.6 in the five where those were compared, while another choice of orbitals often changes a share by 10 to 60% of itself."}, "notes": ["Our DFT code projects the states on free atoms' orbitals, made orthogonal by Löwdin's method, and our own script averages over energy, so counts and shares are approximate.", "A shell's centre is the mean energy of the middle 80% of its filled states, over all its element's atoms, and its marks are the means around their 10% and 90% points. Its count includes its share of the bonds, so a formally empty shell has one too.", "What a shell has below the lowest energy that is counted, as in the 2s bands of N, O and F, is left out, so its count can be short.", "Energies are from the valence-band top, and states are counted down to −12 eV, or −17 for Ba 5p. A shell may have gaps between its marks, so its centre is a mean and needn't be a level. Weight in a distant band can pull a mark far out, and the centre too.", "The U lowers the filled states of the shell that it acts on and raises the empty ones, so these figures depend on its size.", "The shares of the highest filled and the lowest empty state are means over any states that are degenerate with them. Those within 0.3 eV can differ, since a flatter band nearby can outweigh that state.", "The rest of the states lies in shells that aren't named, such as most elements' outer s, or in no orbital, as between the atoms. Most metals' empty p shells aren't projected on, so their neighbours' counts and shares take in part of that weight.", "The empty d shell of Ba is projected on for the shares, and not for the counts.", "The d shell of Ba is wide enough to take in part of the neighbours' states, so its weight in the filled states can be too high.", "These states are calculated without spin–orbit coupling, which would split Ba 5p.", "The remaining notes are on the crystal's structure and ground state.", "In our tests on oxides, the gap in r²SCAN with a U missed measured ones by 0.5 eV on average, and was about as often too wide as too narrow.", "r²SCAN+U can choose the wrong magnetic order, or give one to a crystal that really has none."], "caution": "The crystal's structure or ground state is in some doubt; see the notes after the results.", "values": {"filled_shells": {"Ba 5p": {"electrons_per_atom": 5.9, "centre_eV": -11.07, "lower_mark_eV": -11.4, "upper_mark_eV": -9.5}, "Mn 3d": {"electrons_per_atom": 4.9, "centre_eV": -3.76, "lower_mark_eV": -5.3, "upper_mark_eV": -1.0}, "Nb 4d": {"electrons_per_atom": 2.6, "centre_eV": -4.26, "lower_mark_eV": -6.2, "upper_mark_eV": -2.9}, "O 2p": {"electrons_per_atom": 5.1, "centre_eV": -2.83, "lower_mark_eV": -5.1, "upper_mark_eV": -1.3}}, "shares_within_0.3_eV_of_the_valence_band_top_percent": {"O 2p": 54, "Mn 3d": 37, "Nb 4d": 2, "the rest": 6}, "shares_within_0.3_eV_of_the_conduction_band_bottom_percent": {"Mn 3d": 53, "O 2p": 32, "Nb 4d": 6, "the rest": 9}, "shares_of_the_highest_filled_state_percent": {"O 2p": 57, "Mn 3d": 36, "Nb 4d": 1, "the rest": 6}, "shares_of_the_lowest_empty_state_percent": {"Mn 3d": 55, "O 2p": 26, "Nb 4d": 8, "the rest": 10}}, "structure": {"cell": {"a": 9.834, "b": 5.824, "c": 9.861, "beta": 107.78}, "sites": [["Ba", "8f", 0.1249, 0.2418, 0.6254], ["Mn", "4c", 0.25, 0.25, 0], ["Nb", "4e", 0, 0.2624, 0.25], ["O", "8f", 0.1185, 0.0354, 0.3701], ["O", "8f", 0.1264, 0.2673, 0.1236], ["O", "8f", 0.1266, 0.4787, 0.873]], "relaxed_in": "r²SCAN+U (U = 1.7 eV on Mn)", "starting_structure": "a calculated one from the Materials Project"}, "ground_state": {"method": "r²SCAN+U", "program": "our DFT code", "energy_above_hull_meV_per_atom": 2, "magnetic_order": "antiferromagnetic"}, "notes_on_the_results": {"notes": ["The highest energy at which Ba 5p holds most of the states is −10.76 eV, and the next band begins 4.65 eV above that.", "The remaining notes are on the crystal's structure and ground state.", "The electrons with a U may settle in several states, and this is the lowest that a search found in this cell."]}, "run_times": {"this_property": ["Our DFT code, r²SCAN+U single point with density of states, 2 runs (40 atoms, 45 k-points, 360-point k-mesh for the density of states, spin-polarised): 4.0 to 4.5 min each on 16 vCPUs (AMD EPYC).", "Of these, the runs added for the analysis of the shells (methods run: r²SCAN+U) used 65 vCPU-minutes.", "Of these, the runs added for the analysis of the band edges (methods run: r²SCAN+U) used 72 vCPU-minutes.", "A calculation may also rest on runs that weren't added for it."]}}